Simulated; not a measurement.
{"formula": "Nd2Pt2O7", "space_group": "Fd-3m", "property": "Raman spectrum", "method": {"name": "harmonic modes at Γ, from force constants, Born charges and Raman tensors by perturbation theory in r²SCAN, with Placzek's formula for a powder's areas at 532 nm and 300 K, off resonance", "program": "Our DFT code, with our own scripts for the modes, their symmetries and their areas", "known_error": "In our tests on 40 insulators, half of 110 measured Raman lines were met within 1.4%, and nine in ten within 7%; the line of largest area was the one that is measured strongest in 8 of 10 crystals (whose spectra we took from memory), and no efficiency was set against a measured one."}, "notes": ["Strongest means of largest area. Widths aren't calculated, and a narrow line may stand taller.", "Only a few kinds of bond are examined in naming a mode's motion, so it may also stretch others.", "Our tests of these vibrations against measurement had no crystal with a partly filled 4f shell in the core.", "The values leave out spin–orbit coupling.", "The remaining notes are on the crystal's structure and ground state.", "Nd is calculated as trivalent, with its 4f electrons held in the core, so their moment and levels are left out. Its PAW file is pslibrary's, regenerated with an added f projector that was set by agreement with VASP.", "In our tests on compounds of Rh, Ir, Pd, Pt or Au with oxygen or a halogen, the gap in r²SCAN was typically 30 to 50% narrower than HSE06's, which may itself be too wide.", "The ground state's values with spin–orbit coupling are our DFT code's without it, plus the changes that VASP finds in r²SCAN, since our DFT code can't add it with our PAW files that hold 4f electrons in the core."], "caution": "Some of these results are doubtful; see the notes after them.", "values": {"lines_allowed_by_symmetry": 6, "strongest_line_cm-1": 510, "strongest_line_percent_of_area": 35, "strongest_line_efficiency_1e-9_per_cm_per_sr": 280, "total_efficiency_1e-9_per_cm_per_sr": 800, "lines": [{"frequency_cm-1": 328, "symmetry": "T2g", "area_percent_of_strongest": 94, "kinetic_energy_and_motion": "O 100%"}, {"frequency_cm-1": 441, "symmetry": "Eg", "area_percent_of_strongest": 66, "kinetic_energy_and_motion": "O 100%"}, {"frequency_cm-1": 457, "symmetry": "T2g", "area_percent_of_strongest": "<1", "kinetic_energy_and_motion": "O 100%"}, {"frequency_cm-1": 510, "symmetry": "A1g", "area_percent_of_strongest": 100, "kinetic_energy_and_motion": "O 100%"}, {"frequency_cm-1": 577, "symmetry": "T2g", "area_percent_of_strongest": 5, "kinetic_energy_and_motion": "O 100%"}, {"frequency_cm-1": 639, "symmetry": "T2g", "area_percent_of_strongest": 16, "kinetic_energy_and_motion": "O 100%; stretches Pt–O"}], "optical_modes_by_where_symmetry_allows_them": {"Raman": "A1g + Eg + 4T2g", "infrared": "7T1u", "neither Raman nor infrared": "3A2u + 3Eu + 2T1g + 4T2u"}, "mean_electronic_permittivity": 6.77}, "structure": {"origin_choice": 2, "cell": {"a": 10.428}, "sites": [["Nd", "16c", 0, 0, 0], ["Pt", "16d", 0.5, 0.5, 0.5], ["O", "8a", 0.125, 0.125, 0.125], ["O", "48f", 0.4161, 0.125, 0.125]], "relaxed_in": "r²SCAN", "starting_structure": "a measured one from the Crystallography Open Database"}, "ground_state": {"method": "r²SCAN", "program": "our DFT code", "energy_above_hull_meV_per_atom": 0, "magnetic_order_without_4f_moments": "none"}, "notes_on_the_results": {"notes": ["The line at 328 cm⁻¹ is 94% as strong as the strongest, so a small error could make them change places.", "In the vibration at 510 cm⁻¹, with the largest move of an atom taken as 0.1 Å, the first-order changes of length include +0.04 Å for Pt–O (2.04 Å long) and −0.07 to 0.00 Å for Nd–O (2.26 to 2.53 Å long, and changing most at 2.53).", "For the three strongest lines, the sites with at least 15% of the kinetic energy are: O2 (100%) in the A1g line at 510 cm⁻¹; O2 (99%) in the T2g line at 328 cm⁻¹; O2 (100%) in the Eg line at 441 cm⁻¹. An element's sites are numbered in the structure's order.", "With a least direct gap of only 1.80 eV in r²SCAN, the Raman strengths are rough, and in our test a gap of 1.2 eV gave ZnO the wrong strongest line. They grow fast as a gap narrows, so any error in the gap shows in them, and a laser of 2.33 eV that is near the real gap, or above it, gives other strengths, by resonance.", "A separate calculation of its harmonic spectrum, by frozen waves, found no imaginary mode at its own wavevectors."]}, "run_times": {"this_property": ["Our DFT code, r²SCAN DFPT Γ-point phonons, permittivity and Born charges with their ground state (22 atoms, 4×4×4 k-mesh, 4×4×4 k-mesh for the field's response in a reduced basis): 6.3 min on 16 vCPUs (AMD EPYC).", "Our DFT code, r²SCAN DFPT Raman tensors and χ⁽²⁾ with their ground state (22 atoms, 3×3×3 k-mesh, 4×4×4 k-mesh for the field's response in a reduced basis): 17 min on 16 vCPUs (Intel Xeon).", "Together these used 6.2 vCPU-hours."]}}